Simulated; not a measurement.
{"formula": "ScRu", "space_group": "Pm-3m", "property": "surface energy and work function", "of": {"face": "(1 0 0)", "terminations": ["Ru, with Sc at 1.60 Å beneath it as cut", "Sc, with Ru at 1.60 Å beneath it as cut"]}, "method": {"name": "r²SCAN on a slab", "program": "dft", "known_error": "In our r²SCAN tests, work functions were 0.2 eV too low on average and up to 0.7 (37 faces of 16 crystals), and five elements' mean surface energies within 21% of measurement; compounds' are untested."}, "notes": ["The surface stress is rough: in our test on one face of a metal, it went from 0.8 to 1.9 N/m with the mesh and the thickness.", "The cut breaks 39.2 Sc–Ru (2.77 Å), 9.8 Ru–Ru (3.19 Å) and 9.8 Sc–Sc (3.19 Å) bonds per nm², for the two new faces together.", "The slab's two sides differ, so its energy and stress are their means, and any pair of numbers is in the order of the terminations.", "The slab is bare and stoichiometric. A learned potential (PET-OMat) chose its cut and starting positions, from which r²SCAN relaxed it, with its middle held. A reconstruction may have been missed, and no other thickness was tried."], "values": {"mean_surface_energy_J_per_m2": 2.27, "work_function_eV": [4.39, 2.97], "mean_tensile_surface_stress_averaged_over_directions_N_per_m": 0.7, "outer_atoms_move_out_from_slab_middle_A": [{"Ru": -0.01}, {"Sc": -0.12}]}, "structure": {"cell": {"a": 3.193}, "sites": [["Sc", "1a", 0, 0, 0], ["Ru", "1b", 0.5, 0.5, 0.5]], "relaxed_in": "r²SCAN", "starting_structure": "a measured one from the Crystallography Open Database", "slab": {"atoms": 20, "thickness_A": 16.0, "surface_cell": {"a": 4.52, "b": 4.52, "gamma": 90.0}}}, "ground_state": {"method": "r²SCAN", "program": "dft", "energy_above_hull_meV_per_atom": 0, "magnetic_order": "none"}, "notes_on_the_results": {"notes": ["Relaxing doubles the face's cell."]}, "run_times": {"this_property": ["The learned potential PET-OMat, first guess at the structure, which DFT may not use (2 atoms): 9 s on 4 vCPUs (AMD EPYC).", "The learned potential PET-OMat, screening and relaxations of candidate slabs, 3 runs (at most 112 atoms): from 21 s (1 face) to 66 s (7 faces) on 16 vCPUs (AMD EPYC), summing to 1.9 min.", "r²SCAN relaxation in a fixed cell (14 atoms, 96 k-points, cell with vacuum, 6 steps): 57 s on 4 vCPUs (Intel Xeon 6975P-C).", "r²SCAN relaxation in a fixed cell, 3 runs (cell with vacuum): from 15 s (16 atoms, 64 k-points, 5 steps) to 52 s (32 atoms, 40 k-points, 10 steps) on 16 vCPUs (AMD EPYC), summing to 1.9 min.", "r²SCAN single point, 3 runs (cell with vacuum): from 14 s (14 atoms, 204 k-points) to 36 s (32 atoms, 84 k-points) on 16 vCPUs (AMD EPYC), summing to 84 s.", "r²SCAN single point, 5 runs: from 10 s (2 atoms, 5,184 k-points) to 45 s (16 atoms, 144 k-points, cell with vacuum) on 4 vCPUs, summing to 1.7 min.", "Together these used 94 vCPU-minutes.", "These runs were for 4 cuts of its faces together."]}}